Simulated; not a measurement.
{"formula": "Cs3Ca2CdF9", "space_group": "P-3m1", "property": "spin–orbit splittings at the band edges", "method": {"name": "r²SCAN with spin–orbit coupling", "program": "dft", "known_error": "In our tests on 11 semiconductors with no atom heavier than tellurium, r²SCAN's split-off energies were typically 5% under the measured ones (in Carrier and Wei, arXiv:cond-mat/0403409), while its gaps are usually too narrow, and its spin splittings have had only one test against measurement (Sakano et al., arXiv:1205.3005)."}, "notes": ["The bands, and so the gap, were made self-consistent with spin–orbit coupling, with no atom moved.", "The crystal has an inversion, which with time reversal keeps every level twofold, so no band's spins are split.", "The remaining notes are on the crystal's structure and ground state.", "The gap of a halide in r²SCAN is typically 25 to 35% too narrow, by our tests."], "values": {"r²SCAN_gap_without_the_coupling_eV": 6.51, "r²SCAN_gap_with_the_coupling_eV": 6.5, "valence_top_at": "A", "conduction_bottom_at": "Γ", "valence_spin_splitting_meV": 0, "valence_spin_splitting_coefficient_α_eV_Å": 0, "conduction_spin_splitting_meV": 0, "conduction_spin_splitting_coefficient_α_eV_Å": 0}, "structure": {"cell": {"a": 6.367, "c": 7.8}, "sites": [["Cs", "1a", 0, 0, 0], ["Cs", "2d", "1/3", "2/3", 0.3362], ["Ca", "2d", "1/3", "2/3", 0.8336], ["Cd", "1b", 0, 0, 0.5], ["F", "3e", 0.5, 0, 0], ["F", "6i", 0.1661, 0.8339, 0.6661]], "relaxed_in": "r²SCAN", "starting_structure": "a calculated one from the Alexandria database"}, "ground_state": {"method": "r²SCAN", "program": "dft", "energy_above_hull_meV_per_atom": 0, "magnetic_order": "none"}, "notes_on_the_results": {"notes": ["Without the coupling, neither edge is a threefold level that lies clear of the other bands, so no split-off energy is given."]}, "run_times": {"this_property": ["r²SCAN+SOC single point with band energies (15 atoms, 36 k-points, with a search for the band edges over many further k-points): 8 s on 16 vCPUs (AMD EPYC)."]}}